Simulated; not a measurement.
{"formula": "Na2Mg2NiH6", "space_group": "Pnma", "property": "point defect", "of": {"defect": "Na vacancy", "site": ["Na", "4c", 0.3287, 0.25, 0.5648]}, "method": {"name": "r²SCAN supercell at one k-point, searched from several starting structures in PBEsol, corrected for its size, and set against HSE06's band edges", "program": "VASP 6.6.1, with our DFT code for the band edges and the permittivity, and pydefect 0.10.1 for the correction"}, "notes": ["Charges from +3 to −1 were calculated, in a supercell of 88 atoms whose images lie 9.9 Å apart. There, at one mean-value k-point, away from Γ, VASP relaxed twelve defect structures with PBEsol, and then, with r²SCAN, the best at each charge that the defect held. A relaxation stops, often at its first step in the second functional, once it is predicted to gain under 4 meV more in the first or 8 meV in the second, and that gain is counted. One that runs out of steps may have up to 50 meV left. The size correction (after Kumagai and Oba) uses a static permittivity of 8.9 to 15.4 by axis. Of two sites it is on the one that is lowest at a charge of +1, by 0.33 eV in PBEsol. Its other charges were started only there, and on another site its levels may differ.", "This method can miss carriers that trap themselves on low-spin Co in its oxides, so it may miss one on Ni here, and a shallow level may in truth be deep.", "In such a compound of Ni, HSE06's gap may be too wide as well as too narrow, and the levels' depths err with it. The edges' error also passes into the formation energies of charged states, and of those with a shallow or localised carrier.", "The remaining notes are on the crystal's structure and ground state.", "The gap in r²SCAN is typically 20 to 30% too narrow, by our tests."], "caution": "Some of these results are doubtful; see the notes after them.", "structure": {"cell": {"a": 11.311, "b": 8.36, "c": 5.345}, "sites": [["Na", "4c", 0.1063, 0.25, 0.0447], ["Na", "4c", 0.3287, 0.25, 0.5648], ["Mg", "8d", 0.1272, 0.5077, 0.5635], ["Ni", "4c", 0.4998, 0.25, 0.9443], ["H", "4c", 0.132, 0.25, 0.4731], ["H", "4c", 0.4088, 0.25, 0.1653], ["H", "8d", 0.0217, 0.6035, 0.2664], ["H", "8d", 0.2234, 0.4843, 0.8711]], "relaxed_in": "r²SCAN", "starting_structure": "a measured one from the Crystallography Open Database"}, "values": {"host_band_gap_eV": 2.6, "stable_charges": [0, -1], "transition_levels": [{"charges": "0/-1", "above_valence_band_eV": 0.1, "below_conduction_band_eV": 2.5, "kind": "shallow acceptor"}], "formation_energy_with_fermi_level_at_valence_band_top_eV": {"0": 1.74, "-1": 1.83}, "formation_energy_with_fermi_level_in_mid_gap_eV": 0.53, "growth_for_these_energies": {"chemical_potentials_from_elements_at_0_K_eV": {"Na": -0.13}, "in_equilibrium_with": ["solid NaH from the Materials Project", "solid Mg₂Ni from the Materials Project"]}}, "ground_state": {"method": "r²SCAN", "program": "our DFT code", "energy_above_hull_meV_per_atom": 0, "magnetic_order": "none"}, "notes_on_the_results": {"notes": ["Aligned by the mean electrostatic potential, HSE06's valence-band top lies 0.54 eV below r²SCAN's, and its conduction-band bottom 0.09 eV above r²SCAN's, whose gap is 1.97 eV with the supercell's settings. Unless it is said below, a deep level stays put while those edges move, so its depth changes by that edge's shift.", "The level (0/−1) is shallow: no deeper state of its hole was found by a search that began in PBEsol, and a hydrogen-like model with a calculated band mass of 0.99 free-electron masses binds it by roughly 0.099 eV.", "At a charge of −1, its 6 nearest H (at first 2.28 to 2.52 Å away) move by up to 0.2 Å outwards.", "By these energies the crystal can't form from H₂ at 1000 K and 1 bar (−0.71 eV for H), so the growth that needs the least of that gas is taken, whether or not it is the best.", "With the Fermi level less than 0.77 eV below the conduction-band bottom its energy is below zero, so it would form until it had pushed the Fermi level back."], "on_the_method": {"known_error": "This sort of defect wasn't checked systematically, but donors' levels deeper than 0.1 eV were 0.4 eV from measured ones on average, and anion vacancies' 0.6 eV; formation energies were 0.5 eV off for Schottky and Frenkel pairs, nearly all in halides, and a like calculation of neutral oxygen vacancies was 0.8 eV off."}}, "run_times": {"this_property": ["Our DFT code, r²SCAN single point (44 atoms, 24 k-points): 22 s on 4 vCPUs (AMD EPYC).", "Our DFT code, HSE06 single point with band energies (44 atoms, 30 k-points, bands at 3 k-points): 2.3 min on 32 vCPUs (AMD EPYC).", "Our DFT code, r²SCAN single point with band energies (44 atoms, 54 k-points, bands at 4 k-points): 10 s on 16 vCPUs (AMD EPYC).", "Our DFT code, r²SCAN DFPT Γ-point phonons, permittivity and Born charges with their ground state (44 atoms, 36 k-points, further k-points of its own for the field's response): 2.5 min on 16 vCPUs (AMD EPYC).", "pydefect, finite-size charge corrections, 12 runs: 2 to 5 s each on 4 vCPUs, summing to 31 s.", "Its runs, timed or not, include those on the perfect crystal, and any on an element, but not those behind its hull of competing phases."]}}